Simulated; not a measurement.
{"formula": "Cu4Au", "space_group": "C2/m", "property": "orbital make-up of the electronic states", "method": {"name": "r²SCAN, with Löwdin's projections of the states", "program": "our DFT code", "known_error": "In our tests on 61 crystals, our DFT code and VASP agreed within 0.05 eV on a centre and 1 point on a share nine times in ten, but another choice of orbitals often changes a share by 10 to 60% of itself, and typically moves a centre by 0.1 eV, or by 0.3 for an early metal's d and 0.7 for a metal's p."}, "notes": ["Our DFT code projects the states on free atoms' orbitals, made orthogonal by Löwdin's method, and our own script averages over energy, so counts and shares are approximate.", "A shell's centre is the mean energy of the middle 80% of its filled states, over all its element's atoms, and its marks are the means around their 10% and 90% points. Its count includes its share of the bonds, so a formally empty shell has one too.", "Energies are from the Fermi level, and states are counted down to −12 eV. A shell may have gaps between its marks, so its centre is a mean and needn't be a level. Weight in a distant band can pull a mark far out, and the centre too.", "Densities of states are of both spins, and are converged to about 5%, except beside narrow peaks and in dips. Those at the Fermi level are averaged over about 0.1 eV, so beside a steep edge they take in its tail.", "These states are calculated without spin–orbit coupling, which would split Au 5d.", "The remaining notes are on the crystal's structure and ground state.", "Another structure of this formula, one from Alexandria in space group I4/m, lies 26 meV per atom below the crystal."], "caution": "Some of these results are doubtful; see the notes after them.", "values": {"filled_shells": {"Cu 3d": {"electrons_per_atom": 9.8, "centre_eV": -2.83, "lower_mark_eV": -4.4, "upper_mark_eV": -1.8}, "Au 5d": {"electrons_per_atom": 9.7, "centre_eV": -5.19, "lower_mark_eV": -6.8, "upper_mark_eV": -2.4}}, "states_at_the_fermi_level_per_eV_per_atom": 0.26, "mean_states_per_eV_per_atom_in_ranges_from_the_fermi_level": {"−1.5 to 0 eV": 0.33, "−0.3 to 0 eV": 0.27, "0 to 0.3 eV": 0.27, "0 to 1.5 eV": 0.26}, "shares_at_the_fermi_level_percent": {"Cu 3d": 27, "Au 5d": 6, "the rest": 66}, "states_at_the_fermi_level_per_eV_per_atom_of_its_element": {"Cu 3d": 0.09, "Au 5d": 0.084}}, "structure": {"cell": {"a": 8.649, "b": 2.696, "c": 6.427, "beta": 121.45}, "sites": [["Cu", "4i", 0.1895, 0, 0.7856], ["Cu", "4i", 0.3954, 0, 0.5862], ["Au", "2a", 0, 0, 0]], "relaxed_in": "r²SCAN", "starting_structure": "a calculated one from the Alexandria database"}, "ground_state": {"method": "r²SCAN", "program": "our DFT code", "energy_above_hull_meV_per_atom": 37, "magnetic_order": "none"}, "notes_on_the_results": {"notes": ["Within 1.5 eV of the Fermi level the density of states, per eV and atom and averaged over about 0.1 eV, is highest (0.69) at the lower end of that range. Within 1.5 eV of the Fermi level it is lowest (0.24) at the upper end of that range.", "The rest of the states lies in shells that aren't named, such as most elements' outer s, or in no orbital, as between the atoms. At the Fermi level it is so large that the named shells are a poor description. Most metals' empty p shells aren't projected on, so their neighbours' counts and shares take in part of that weight."]}, "run_times": {"this_property": ["Our DFT code, r²SCAN single point with density of states (5 atoms, 14×14×14 k-mesh, 26×26×26 k-mesh for the density of states): 1.8 min on 16 vCPUs (Intel Xeon)."]}}